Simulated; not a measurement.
{"formula": "LaIn2Al", "space_group": "P4/mmm", "property": "optical response and colour of a metal", "method": {"name": "r²SCAN", "program": "dft", "known_error": "In our tests on 21 metals, its reflectance near 633 nm missed the measured one by 4 percentage points in the median, but by 19 to 28 in copper, TiN and AuAl₂, and in an earlier test by 38 in VN."}, "notes": ["The spectrum is that of independent particles, without local fields or spin–orbit coupling. The free electrons' damping isn't calculated, but taken as 0.1 eV. The transitions between bands are smeared by 0.1 eV, and their lifetimes, which would smooth peaks and dips, are left out.", "A reflectance is a flat surface's at normal incidence, and the colour is that of its mirror reflection in daylight. They and ε are means over polarisations. The film is free-standing and has that mean ε, and the sunlight is AM1.5G. The sphere is far smaller than the wavelength, and a value for a range is a mean over photon energy.", "r²SCAN misplaces the f levels of La, so the transitions from or to them are unreliable.", "The lowest plasmon is taken as the first energy at which ε₁ rises through zero with an ε₂ under 2, or under 5 if that zero is sharp. The strongest peak of energy loss can lie far higher. Over 8 eV ε₁ often grazes zero, so the plasmon can be many eV wide, and another zero could have counted. Its energy hasn't been tested against measurement."], "values": {"unscreened_plasma_energy_of_free_electrons_eV": 5.84, "least_unscreened_plasma_energy_over_polarisations_eV": 5.57, "polarisation_of_plasmon_and_onset": "none, as they are those of the mean ε", "lowest_plasmon_eV": 12.24, "interband_onset_eV": null, "reflectance_percent": {"450 nm": 72, "550 nm": 74, "633 nm": 74, "650 nm": 73}, "permittivity_at_633_nm": {"ε1": -20, "ε2": 28}, "interband_ε2": {"0.5 eV": 29, "0.75 eV": 17, "1 eV": 28, "1.25 eV": 49, "1.5 eV": 43, "2 eV": 26, "3 eV": 6.8, "5 eV": 9.6}, "plasmonic_quality_−ε1/ε2_at_633_nm": 0.72, "colour_CIELAB": {"L*": 89, "a*": -1, "b*": 2, "C*": 2}, "sunlight_absorbed_by_an_opaque_piece_percent": 29, "daylight_through_a_10_nm_film_percent": 18, "width_of_hyperbolic_range_eV": 0.0, "absorption_of_a_small_sphere_in_water_um2_per_um3": {"400 to 700 nm": 14, "700 to 1350 nm": 3.3}, "mean_interband_ε2_from_800_to_2500_nm": 33}, "structure": {"cell": {"a": 4.639, "c": 4.727}, "sites": [["La", "1a", 0, 0, 0], ["In", "2e", 0, 0.5, 0.5], ["Al", "1c", 0.5, 0.5, 0]], "relaxed_in": "r²SCAN", "starting_structure": "a calculated one from the Alexandria database"}, "ground_state": {"method": "r²SCAN", "program": "dft", "energy_above_hull_meV_per_atom": 99, "magnetic_order": "none"}, "notes_on_the_results": {"notes": ["The free electrons' plasma energy is 5.84 eV (6.0 across c and 5.6 along c). The mean ε₁ first rises through zero at 0.95 eV, but with an ε₂ of 27 that is too damped to count as a plasmon. The lowest zero that is sharp, or has little loss, is the plasmon at 12.24 eV.", "Up to 8 eV, the mean ε₂ of the transitions between bands has local peaks of 50 at 1.3 eV and 10 at 4.8 eV. It is already over 1 at 0.3 eV, the lowest energy that is looked at, so no onset is given. A clear window, in which it stays under 1 just above the plasmon, is looked for only where the plasmon lies under 5 eV.", "Between 0.5 and 5 eV, a small sphere of it in water absorbs with its most prominent peak at 3.84 eV, where its cross-section for each volume is 70 μm² per μm³ and ε is −2.4 + 5.6i for the polarisation that absorbs most. The sphere's plasmon needs ε₁ near −3.5 and a small ε₂.", "From 4.31 eV to 4.51 eV, ε₁ is negative for one polarisation and positive for another. But to count as hyperbolic it has to be larger in size than ε₂ in both, and no such range is 0.05 eV wide. Within that stretch it comes nearest at 4.41 eV, where ε is 0.41 + 7.4i across c and −0.38 + 6.8i along c."]}, "run_times": {"this_property": ["r²SCAN single point with independent-particle optics (4 atoms, 588 k-points, 294-point k-mesh for the optics, 62 bands, k·p interpolation between the k-points): 26 s on 4 vCPUs (Intel Xeon)."]}}